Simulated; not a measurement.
{"step": "Mo(NH3)(CO)* → Mo(NH2)(CO)* + H*", "face": "β-Mo₂N(001)", "about": "Part of a network of reactions for the thermal atomic layer deposition of Mo2N on itself. The slab was cut from the crystal at rev-vdW-DF2's lattice (a = 4.244, c = 7.987 Å), and is 10.3 Å thick, with its lowest 67% of atoms held and Mo and N outermost. In rev-vdW-DF2 it had the lowest surface energy of 12 endings with the film's own formula, of 8 low-index faces that aren't polar, each in its smallest cell. In rev-vdW-DF2's tests of this slab with Cl, CO and an adatom, a finer k-mesh than the energies' moved an energy of adsorption by up to 0.03 eV (1.3%), a wider cell (where the site was the same) by 0.01 eV (0.4%), and more held layers by 0.01 eV (0.6%), where the percentages are of those energies' mean size. In rev-vdW-DF2 3.5% of the bulk crystal's phonon modes are imaginary, down to 125i cm⁻¹, so it may distort, though this slab didn't. By that functional's static energies this ending would take up more N wherever the film is stable, so a lone fragment here binds to a face that would probably be partly covered. Vibrations are taken on a rigid slab, so by the reduced mass the stretch of a bond to one of its N, other than H's, can be a quarter or more too low. The film is taken to be this form of the crystal, though it may grow in another, or be amorphous.", "method": "Plane-wave PAW DFT in our DFT code. rev-vdW-DF2 made the structures and vibrations, from starts that learned potentials proposed, and r²SCAN+rVV10, optB88-vdW and RPBE are single points on those structures. optB88-vdW is close kin to rev-vdW-DF2, so their agreement shows little, and RPBE has no dispersion, so it binds large fragments too weakly. A star marks what is adsorbed. Each fragment is alone in its cell on a clean face, where a film that grows is crowded and rough. Energies are electronic, with no zero-point energy unless they say so. The slab is Mo72N36, with its lowest 72 atoms held, in a cell of 1.08 nm² by 27.5 Å, with a dipole correction. Its k-mesh is 2×2 shifted for structures and 3×3 shifted for energies, which are extrapolated from a Gaussian smearing of 0.2 eV. Each energy had a search for lower electronic states. rev-vdW-DF2's also tested for a magnet, and the other methods have spin only where it found one. Wavenumbers are with the slab held still, so by the reduced mass the stretch of a bond to one of its atoms is too low, by up to about half where that atom is much the lighter. Reactants and products are each at their lowest found, and apart, from runs that aren't among those timed here. Atoms count as bonded within 1.22 times the sum of their covalent radii plus 0.1 Å, and hollows of different stacking aren't told apart.", "search": "The learned potential PET-MAD began 18 scans and 40 guesses with the bonds half made, and refined the lowest, which it also tried at 24 other places. Another learned potential climbed from 32 copies of the lowest tops. DFT tried 4 of the lowest paths, and a lower one may exist. Moves between sites and conformers are taken to be faster than the step. One calculator jumped between all these structures, which is the likely cause of any warning on its trajectory's energy.", "known_errors": ["Against 15 barriers of small molecules on Ru, Rh, Ir and NiAl, derived from measurements (three are those of functionals that match molecular beams, one of them RPBE), the mean absolute error was 0.41 eV (46% of the mean size) in rev-vdW-DF2, 0.50 (55%) in r²SCAN+rVV10, 0.35 (39%) in optB88-vdW and 0.16 (18%) in RPBE. On average rev-vdW-DF2 put the 7 from the gas 0.56 eV (77%) too low, the 5 splittings on the surface 0.29 eV (31%) too low and the 3 recombinations 0.28 eV (22%) too high. In rev-vdW-DF2, 29 differences between them of over 0.2 eV (0.87 on average) were 58% off, and 86% had the right sign. So rev-vdW-DF2 missed our pass mark (0.2 eV and 25%, with differences under 50% off and 85% right in sign). RPBE met it. Trends between faces are barely tested. No measured case had a halogen, a precursor or a large ligand, or was on Mo or a silicide.", "In all 26 whole reactions that were checked against tabulated enthalpies (of metal halides, carbonyls and RuO₄), all four methods put the way from the gaseous precursor to the film too far uphill, by a mean 1.6 to 1.9 eV a molecule (47% to 57% of the mean size). Their spread doesn't show this error, and how it's shared among the steps is unknown.", "A random 162 steps were searched again on PET-MAD alone, about three times as hard and from another seed. In rev-vdW-DF2 its top was over 0.1 eV lower (about 14% of a typical barrier) in 24, and that much higher in 11. Only 10 of the lower ones were converged saddles that lead to the products, and those were at most 0.5 eV lower.", "As a test of the program alone, VASP made r²SCAN+rVV10 single points on the same structures for 1099 steps of smaller fragments without spin. Its barriers differed from our DFT code's by a mean 0.004 eV (0.6% of their mean size), and by at most 0.03."], "outcome": "The top is a saddle that was converged on DFT's forces, with a negative curvature along its mode. DFT relaxations from its two sides gave the structures before and after it. Those could stop at 0.05 eV/Å, so either may be a shelf and no true minimum.", "top_above_the_reactants_eV": {"rev-vdW-DF2": 0.9, "r²SCAN+rVV10": 1.08, "optB88-vdW": 1.04, "RPBE": 1.29, "range": "0.39 eV, 36% of their mean size (0.18 eV without RPBE)"}, "reaction_energy_eV": {"rev-vdW-DF2": -0.82, "r²SCAN+rVV10": -0.82, "optB88-vdW": -0.75, "RPBE": -0.45, "range": "0.37 eV, 52% of their mean size (0.07 eV without RPBE)", "signs": "agree"}, "rates": {"about": "By transition-state theory, at kT/h over the highest in free energy of the top and the two sides, with no tunnelling, diffusion or count of equivalent paths. Where two fragments meet, a constant is per site, and is to be multiplied by both coverages. The adsorbate's atoms vibrate harmonically on a rigid slab, with imaginary modes and those under 50 cm⁻¹ raised to that, which understates the entropy of what is loosely bound.", "°C": [200, 300, 400], "forward": {"rev-vdW-DF2_zero_point_change_to_the_top_eV": -0.2, "rev-vdW-DF2_prefactor_over_the_top_at_300_°C_per_s": "4.1e+11", "log10_rate_constant_per_s": {"rev-vdW-DF2": [4.1, 5.4, 6.4], "r²SCAN+rVV10": [2.3, 3.9, 5.1], "optB88-vdW": [2.6, 4.2, 5.3], "RPBE": [0.0, 2.0, 3.5], "range": [4.1, 3.4, 2.9], "range_without_RPBE": [1.8, 1.5, 1.3]}}, "backward": {"rev-vdW-DF2_zero_point_change_to_the_top_eV": 0.0, "rev-vdW-DF2_prefactor_over_the_top_at_300_°C_per_s": "6.9e+12", "log10_rate_constant_per_s": {"rev-vdW-DF2": [-5.6, -2.3, 0.0], "r²SCAN+rVV10": [-7.4, -3.9, -1.4], "optB88-vdW": [-6.3, -2.9, -0.6], "RPBE": [-5.7, -2.4, -0.2], "range": [1.8, 1.6, 1.4], "range_without_RPBE": [1.8, 1.6, 1.4]}}}, "in_rev-vdW-DF2": {"apart": {"Mo(NH3)(CO)*": "Mo to 3 Mo and 1 N; C to 1 Mo", "Mo(NH2)(CO)*": "Mo to 3 Mo and 1 N; C to 2 Mo; O to 1 Mo; N to 1 Mo", "H*": "H to 4 Mo"}, "along_the_path": {"before": {"eV_against_the_top_on_the_structures_mesh": -0.79, "parting_N4–H5_Å": 1.02, "bonded": "Mo to 3 Mo and 1 N; C to 4 Mo"}, "top": {"eV_against_the_top_on_the_structures_mesh": 0.0, "parting_N4–H5_Å": 1.37, "bonded": "Mo to 3 Mo and 1 N; C to 4 Mo; N to 1 Mo; H to 1 Mo"}, "after": {"eV_against_the_top_on_the_structures_mesh": -1.66, "parting_N4–H5_Å": 3.07, "bonded": "Mo to 3 Mo and 1 N; C to 4 Mo; N to 1 Mo; H to 3 Mo"}}, "at_the_top": {"bonds_to_the_slab_Å": {"Mo1–N(s)": [2.05], "Mo1–Mo(s)": [2.29, 2.72, 3.16], "C2–Mo(s)": [2.24, 2.25, 2.33, 2.43], "N4–Mo(s)": [2.51], "H5–Mo(s)": [1.88]}, "own_bonds_Å": {"Mo1–C2": 2.32, "Mo1–O3": 2.04, "C2–O3": 1.34, "Mo1–N4": 2.2, "N4–H6": 1.03, "N4–H7": 1.03}, "bader_charge_e": -0.67, "bader_charges_e": {"Mo1": 0.92, "C2": -0.2, "O3": -1.06, "N4": -1.1, "H5": 0.03, "H6": 0.37, "H7": 0.37}, "work_function_eV": {"clean": 4.15, "with_it": 3.77}, "d_band_centre_of_the_bonded_atoms_when_clean_eV": -0.31, "largest_move_of_a_slab_atom_Å": 0.33, "wavenumbers_cm-1": "1178i 115 133 170 225 236 245 273 375 395 421 444 484 604 884 982 1041 1459 1596 3307 3385", "structure_Å": "Mo1 0.00 0.00 1.57; C2 2.17 0.45 0.89; O3 1.89 0.42 2.21; N4 -2.00 -0.62 2.23; H5 -3.04 -0.27 1.42; H6 -2.39 0.01 2.95; H7 -2.14 -1.58 2.58; Mo(s) 0.74 -1.12 -0.29; N(s) -1.08 0.74 -0.01; Mo(s) -2.42 -0.96 -0.22; Mo(s) 0.74 1.94 -0.20; Mo(s) 3.52 1.86 -0.22; Mo(s) 3.55 -0.90 -0.25"}}, "run_times": ["a search for a fragment's poses with the learned potential PET-MAD (115 atoms): 1,552 s on 16 vCPUs (AMD EPYC).", "a search for a step's saddles with the learned potential PET-MAD (115 atoms): 2,777 s on 16 vCPUs (Intel Xeon).", "rev-vdW-DF2 search for a saddle and its ends in our DFT code, with the learned potential PET-MAD choosing the steps, 2 runs (115 atoms): 751 to 2,360 s each on 16 vCPUs (AMD EPYC, Intel Xeon).", "rev-vdW-DF2 relaxation of a slab in our DFT code (108 atoms): 56 s on 16 vCPUs (AMD EPYC).", "rev-vdW-DF2 single point on a slab in our DFT code, with a search for lower electronic states, 3 runs (108 to 115 atoms): 31 to 1,487 s each on 16 vCPUs (AMD EPYC, Intel Xeon).", "r²SCAN+rVV10 single point on a slab in our DFT code, with a search for lower electronic states, 2 runs (108 to 115 atoms): 227 to 231 s each on 16 vCPUs (AMD EPYC).", "optB88-vdW single point on a slab in our DFT code, with a search for lower electronic states, 2 runs (108 to 115 atoms): 95 to 245 s each on 16 vCPUs (Intel Xeon).", "RPBE single point on a slab in our DFT code, with a search for lower electronic states, 2 runs (108 to 115 atoms): 57 to 122 s each on 16 vCPUs (AMD EPYC, Intel Xeon).", "searches for saddles and their ends with a learned potential, and not DFT (115 atoms): 22 s on one shared H100.", "rev-vdW-DF2 force constants of an adsorbate by finite differences in our DFT code, 2 runs (115 atoms): 303 to 469 s each on 16 vCPUs (AMD EPYC)."]}